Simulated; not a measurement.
{"formula": "Co5Mn3O16", "space_group": "Cm", "property": "band gap", "method": {"name": "HSE06, without phonons or spin–orbit coupling", "program": "dft", "known_error": "In our tests on 44 magnetic insulators of 3d metals, HSE06 missed the measured gap, mostly an edge of absorption, by 0.7 eV on average, and was usually too wide."}, "notes": ["Whether the gap is direct is judged in the zone of the magnetic cell, which is twice as large as the crystal's primitive cell and folds its bands.", "The remaining notes are on the crystal's structure and ground state.", "r²SCAN+U can choose the wrong magnetic order, or give one to a crystal that really has none."], "caution": "The crystal's structure or ground state is in some doubt; see the notes after the results.", "values": {"band_gap_eV": 2.13, "gap_type": "indirect", "least_direct_gap_eV": 2.18, "sizes_of_the_largest_moments_within_atomic_spheres_μB": {"Mn": 2.59, "Co": 1.04}}, "structure": {"cell": {"a": 9.669, "b": 5.621, "c": 8.495, "beta": 90.85}, "sites": [["Co", "2a", 0, 0, 0], ["Co", "2a", 0.1664, 0, 0.2811], ["Co", "2a", 0.5014, 0, 0.7787], ["Co", "4b", 0.4177, 0.2485, 0.5015], ["Mn", "2a", 0.6663, 0, 0.5061], ["Mn", "4b", 0.2494, 0.2482, 0.006], ["O", "2a", 0.1675, 0, 0.8912], ["O", "2a", 0.3127, 0, 0.1402], ["O", "2a", 0.3566, 0, 0.6309], ["O", "2a", 0.5003, 0, 0.3909], ["O", "2a", 0.662, 0, 0.8952], ["O", "2a", 0.8341, 0, 0.1147], ["O", "2a", 0.8358, 0, 0.6141], ["O", "2a", 1.0018, 0, 0.3996], ["O", "4b", 0.0723, 0.2791, 0.6366], ["O", "4b", 0.0913, 0.2158, 0.136], ["O", "4b", 0.2514, 0.2484, 0.3961], ["O", "4b", 0.4175, 0.2515, 0.8956]], "relaxed_in": "r²SCAN+U (U = 2.3 eV on Co and 1.7 eV on Mn)", "starting_structure": "a calculated one from the Materials Project"}, "ground_state": {"method": "r²SCAN+U", "program": "dft", "energy_above_hull_meV_per_atom": 150, "band_gap_eV": 1.07, "magnetic_order": "antiferromagnetic"}, "notes_on_the_results": {"notes": ["The remaining notes are on the crystal's structure and ground state.", "In rougher runs, whose k-points may differ, another magnetic order lies only 1.9 meV per Co or Mn atom above the one that is given, and has a gap in r²SCAN+U that is about 0.3 eV narrower."]}, "run_times": {"this_property": ["HSE06 single point with band energies (48 atoms, 18 k-points, bands at 8 k-points, spin-polarised): 2.1 min on 32 vCPUs (AMD EPYC)."]}}